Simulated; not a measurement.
{"film": "amorphous InGaZnO₄ of low density (5.24 g/cm³)", "defect": "one added H", "method": "Plane-wave PAW DFT in VASP 6.6.1, with the potentials In_d, Ga_d_GW, Zn, O and H, at 450 eV, in a periodic amorphous cell of about 72 metal atoms, made self-consistent at the one k-point (¼, ¼, ¼). Each run begins with a rough one in PBEsol, which in a charged cell gives a BRMIX warning, as it starts from neutral atoms. Every run is a single point at a structure that r²SCAN relaxed in our DFT code, in a cell that a learned potential had quenched. A defect's structure is a minimum from a search about one site. It needn't be the lowest there, nor its charge the stable one. The cell has one defect for about 100 O, and a uniform background cancels any charge. Its O are matched to the perfect film's by the least movement, which also names any vacant site, and a distance from the defect is from the nearest of that site and its H. r²SCAN and LAK are meta-GGAs, and HSE06 is a screened hybrid. A quadrupole coupling, as NMR sees it, is C_Q = eQV_zz/h, where V_zz is the largest principal value in size of the electric field gradient at the nucleus, with the atoms at rest and no spin. η is that tensor's asymmetry, from 0 to 1, and near 1 the sign of C_Q means little. Q is 2.85783 for ²H, −25.58 for ¹⁷O, 772 for ¹¹⁵In, 107 for ⁷¹Ga and 122 for ⁶⁷Zn, in mb (Pyykkö, Mol. Phys. 116, 1328, 2018), the last good to 8%. The cores are frozen, so their polarisation is left out. The atoms described are any H, any hydroxyl's O, the nearest metal to any H on metal and, where electrons are trapped, the nearby metal or pair of metals whose spheres gain most s electrons in r²SCAN. Beside an H, those must also match the metals that hold the electrons in our DFT code. If that leaves no O or no metal, the most changed one is added, which is that within 4 Å whose 1s level the defect moves most, up or down. In, Ga and Zn count as bonded to O within 2.65, 2.35 and 2.5 Å, and to H within 2.45, 2.2 and 2.25, and H to O within 1.3.", "film's_making": "The film is modelled by 8 cubic, periodic and stoichiometric cells of 168 atoms, with no surface and no hydrogen of their own. A learned potential cooled each from a melt, at 10 K/ps from 1,900 to 700 K, in a swollen box that it then released, which left it less dense, with wider voids. r²SCAN relaxed the cells to zero pressure, though a cube keeps a shear stress of about 1 GPa, and aged them: it put a vacancy (neutral, and +2) or a proton at each O, or a hydride beside each metal atom, relaxed, undid that and relaxed again, and kept any form that was over 0.04 eV lower with no O–O or metal–metal bond. A wider search can still find lower ones. A sputtered or ALD film isn't made so, and its structure may differ.", "known_errors": "Against PySCF's r²SCAN with all electrons in 11 small molecules, the gradients at In, Ga and Zn were on average 10 to 12% too small with the usual potentials, and 2 to 4% with semicore ones, which free the next s and p shells. With either they were about 4% too small at O, and 3% too large at H. In four cells of amorphous InGaZnO₄, semicore potentials raised In's by 10%, Ga's by 9% and Zn's by 4%. No value here is corrected for that. In five defects' cells with the usual potentials, a cutoff of 600 eV or four k-points moved an element's in r²SCAN by under 1% on average. No larger cell was tried, and no second code has repeated a film.", "lab_check": "Against seven measured couplings of Zn, Ga and O in crystalline oxides and hydroxides, r²SCAN's median miss was 20%, which misses our bar of 15%, LAK's 20% and HSE06's 18%. r²SCAN's were 20 to 26% too small at three Ga, 43% at the one Zn, and up to 17% too large at three O. With semicore potentials, which we tried afterwards, its median miss was 18%. We found none at In or H, or in a film.", "series": "Quadrupole couplings: added H atoms in amorphous InGaZnO₄ of low density (5.24 g/cm³)", "cell": {"name": "cell 2, site 87", "atoms_with_no_defect": "In24 Ga24 Zn24 O96", "side_Å": 13.11, "film's_density_g/cm³": 5.24}, "charge": "+1", "hydrogen_is": "a hydroxyl", "atoms_within_4_Å_of_the_defect_or_described_below,_by_their_numbers_in_this_cell,_xyz_in_Å": "H 168: 0.00 0.00 0.00; O 87: -0.62 0.38 -0.67; O 102: 1.17 0.05 1.41; In 0: 0.17 2.34 -1.03; Zn 64: -0.04 1.37 2.20; Ga 28: 0.96 -1.77 1.80; In 1: -2.71 -0.11 -0.47; O 105: 0.01 -2.75 0.60; Zn 63: -0.64 -0.67 -2.67; O 128: 0.41 2.93 0.95; O 133: -1.74 0.65 2.57; O 103: -2.08 -1.77 -1.65; O 165: 2.40 2.00 -1.04; O 141: 0.84 0.67 -3.16; Ga 34: 2.96 0.41 1.84; Zn 51: -1.22 -3.26 -0.73; O 159: -3.05 -1.48 1.14; O 129: 2.55 -2.41 1.09; Ga 39: 1.60 -3.32 -0.43; O 137: 2.30 -2.38 -1.93; O 81: -1.95 0.77 -3.28; O 132: 0.37 -1.69 3.55; O 125: -1.76 3.24 -1.43", "nuclei": [{"nucleus": "²H of atom 168", "is": "a hydroxyl's H", "neighbours_(and_how_many_O_each_metal_has)": "nearest O at 0.984 and 1.83 Å; its O has In at 2.14 Å (5 O), In at 2.16 Å (5 O), Zn at 2.26 Å (5 O)", "C_Q_MHz": {"r²SCAN": 0.239, "LAK": 0.239, "HSE06": 0.24}, "η": {"r²SCAN": 0.03, "LAK": 0.03, "HSE06": 0.03}}, {"nucleus": "¹⁷O of atom 87", "is": "a hydroxyl's O", "neighbours_(and_how_many_O_each_metal_has)": "In at 2.14 Å (5 O), In at 2.16 Å (5 O), Zn at 2.26 Å (5 O); H at 0.984 Å", "from_the_defect_Å": 0.98, "in_the_perfect_film": "Zn at 2.00 Å (5 O), In at 2.04 Å (5 O), In at 2.05 Å (5 O)", "moved_from_there_Å": 0.15, "in_the_perfect_film_in_r²SCAN": {"C_Q_MHz": 4.6, "η": 0.61}, "C_Q_MHz": {"r²SCAN": -5.02, "LAK": -5.25, "HSE06": -5.06}, "η": {"r²SCAN": 0.78, "LAK": 0.69, "HSE06": 0.83}}, {"nucleus": "⁷¹Ga of atom 34", "is": "the most changed metal within 4 Å", "neighbours": "O at 1.83, 1.83, 1.86 and 1.88 Å; nearest metal Ga at 2.97 Å", "from_the_defect_Å": 3.51, "in_the_perfect_film": "O at 1.82, 1.83, 1.85 and 1.85 Å; nearest metal Ga at 3.11 Å", "moved_from_there_Å": 0.14, "in_the_perfect_film_in_r²SCAN": {"C_Q_MHz": -6.2, "η": 0.66}, "C_Q_MHz": {"r²SCAN": 7.0, "LAK": 7.0, "HSE06": 7.4}, "η": {"r²SCAN": 0.58, "LAK": 0.58, "HSE06": 0.59}}], "other_atoms_within_4_Å": {"columns": "the atom (and its neighbours), its distance from the defect in Å, C_Q in MHz in the perfect film in r²SCAN, the same here in r²SCAN, LAK and HSE06, and η here in r²SCAN", "rows": ["O 102 (Ga2Zn) 1.83 4.34 3.48 3.24 3.59 0.31", "In 0 (5 O) 2.56 152 -203 -200 -214 0.65", "Zn 64 (4 O) 2.59 26.1 28.8 29.4 29.0 0.24", "Ga 28 (4 O) 2.70 20.5 15.6 15.7 16.4 0.98", "In 1 (5 O) 2.75 254 -204 -204 -217 0.82", "O 105 (Ga2Zn) 2.81 5.00 -3.91 -3.54 4.07 0.97", "Zn 63 (5 O) 2.83 -20.2 22.4 23.1 22.5 0.19", "O 128 (In2Zn2) 3.11 -3.46 -3.58 -3.29 -3.88 0.69", "O 133 (GaZn2, was Ga2Zn) 3.17 4.46 4.48 4.13 4.66 0.87", "O 103 (In2Zn2) 3.19 2.24 2.39 2.26 2.52 0.42", "O 165 (InGa2Zn) 3.29 4.67 4.91 4.48 5.14 0.23", "O 141 (InGaZn, was InGaZn2) 3.34 -3.64 4.39 4.18 4.51 0.79", "Zn 51 (4 O) 3.56 25.6 26.6 27.2 27.1 0.54", "O 159 (InGa2) 3.58 3.73 4.43 4.11 4.60 0.17", "O 129 (Ga2Zn) 3.67 4.02 -2.57 -2.44 -2.65 0.81", "Ga 39 (5 O) 3.71 13.7 9.6 9.6 9.8 0.82", "O 137 (InGa2) 3.83 4.28 4.57 4.12 4.84 0.87", "O 81 (In2Zn2) 3.89 -1.87 -1.81 -1.72 -1.77 0.01", "O 132 (Ga2Zn) 3.95 5.71 5.43 5.07 5.63 0.40", "O 125 (In3Zn) 3.96 2.23 2.19 2.05 2.35 0.62"]}, "run_times": ["r²SCAN ground state, with core levels and field gradients, in VASP, 2 runs (168 to 169 atoms): 1,088 to 1,602 s each on 16 vCPUs (AMD EPYC).", "LAK ground state, with core levels and field gradients, in VASP (169 atoms): 545 s on 16 vCPUs (AMD EPYC).", "HSE06 ground state, with core levels and field gradients, in VASP (169 atoms): 3,098 s on 16 vCPUs (AMD EPYC)."]}